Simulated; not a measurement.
{"series": "Core levels of the products of the adsorption of the dimethylaminosilanes on bare Ru(0001)", "what_changes": "the number of amino groups", "about": "These values are gathered from the members' own records, and the series may have further members that aren't given here. A pair of members is compared in the methods that have both. The methods disagree on it if two put it in opposite orders, each by more than any stated margin, and it's otherwise too close to tell if one is within that margin. Signs are counted likewise. A percentage is null where the mean size is within the margin. Agreement between methods doesn't show that they're right.", "quantities": [{"quantity": "Si 2p3/2 binding energy from the Fermi level, in eV", "methods_and_checks": ["Plane-wave PAW DFT in VASP 6.6.1, as the difference of total energies with and without a core hole, corrected on a surface for the hole's periodic images. Each functional takes the same structure, which r²SCAN+rVV10 in our DFT code relaxed, mostly from a learned potential's proposal. Each element's binding energies are tied to one measured line, so the functionals' agreement on their size shows little, and it's their changes between members that test them. The runs have a frozen core, and on our test molecules r²SCAN's 2p shifts of Al, Si, P and S were on average 6 to 7% larger than all-electron PySCF's, by up to 0.6 eV, and some metals' were off by as large a share or more. A small shift whose initial- and final-state parts nearly cancel can be off by a larger one. A member with unlike atoms of an element gives the sort that its note names. Unless the quantity names an element, that atom can be of another element from one member to the next, as the one that binds comes first. Outside metals each face has its own zero, its vacuum level, so a change of binding energy between faces includes that of their potentials, and spectra wouldn't show it as it stands. Members can differ in their site and coverage, and their own records have the known errors."], "members": [{"member": "SiH4", "note": "2p3/2 of Si in SiH, bonded to H, and to 3 Ru of the surface; its sort is unchecked against measurements", "r²SCAN": 99.18, "RPBE": 99.24, "PBEsol": 99.32}, {"member": "SiH3(NMe2)", "note": "2p3/2 of Si in C2H6NSi, bonded to N, and to 3 Ru of the surface; its sort is unchecked against measurements", "r²SCAN": 99.54, "RPBE": 99.58, "PBEsol": 99.65}, {"member": "SiH2(NMe2)2", "note": "2p3/2 of Si in C4H13N2Si, bonded to 2 N and H, and to 2 Ru of the surface; its sort is unchecked against measurements", "r²SCAN": 100.09, "RPBE": 100.11, "PBEsol": 100.11}, {"member": "SiH(NMe2)3", "note": "2p3/2 of Si in C6H18N3Si, bonded to 3 N, and to Ru of the surface; its sort is unchecked against measurements", "r²SCAN": 100.7, "RPBE": 100.69, "PBEsol": 100.67}], "agreement": {"margin": 0.1, "all methods": {"on_each_member's_sign": {"agree": 4, "disagree": 0}, "on_each_pair's_order": {"agree": 6, "disagree": 0}}, "RPBE against r²SCAN": {"on_each_member's_sign": {"agree": 4, "disagree": 0}, "on_each_pair's_order": {"agree": 6, "disagree": 0}, "mean_difference": 0.0275, "mean_absolute_difference_as_percent_of_the_mean_size": 0.0, "mean_absolute_difference_in_changes_between_members_as_percent_of_their_mean_size": 4.5}, "PBEsol against r²SCAN": {"on_each_member's_sign": {"agree": 4, "disagree": 0}, "on_each_pair's_order": {"agree": 6, "disagree": 0}, "mean_difference": 0.06, "mean_absolute_difference_as_percent_of_the_mean_size": 0.1, "mean_absolute_difference_in_changes_between_members_as_percent_of_their_mean_size": 11.7}}}, {"quantity": "shift of the named atom's line from the free molecule's, in eV", "methods_and_checks": ["Plane-wave PAW DFT in VASP 6.6.1, as the difference of total energies with and without a core hole, corrected on a surface for the hole's periodic images. Each functional takes the same structure, which r²SCAN+rVV10 in our DFT code relaxed, mostly from a learned potential's proposal. Each element's binding energies are tied to one measured line, so the functionals' agreement on their size shows little, and it's their changes between members that test them. The runs have a frozen core, and on our test molecules r²SCAN's 2p shifts of Al, Si, P and S were on average 6 to 7% larger than all-electron PySCF's, by up to 0.6 eV, and some metals' were off by as large a share or more. A small shift whose initial- and final-state parts nearly cancel can be off by a larger one. A member with unlike atoms of an element gives the sort that its note names. Unless the quantity names an element, that atom can be of another element from one member to the next, as the one that binds comes first. Outside metals each face has its own zero, its vacuum level, so a change of binding energy between faces includes that of their potentials, and spectra wouldn't show it as it stands. Members can differ in their site and coverage, and their own records have the known errors."], "members": [{"member": "SiH4", "note": "2p3/2 of Si in SiH, bonded to H, and to 3 Ru of the surface; counted from free SiH4's Si bonded to 4 H; its sort is unchecked against measurements", "r²SCAN": -2.88, "RPBE": -2.99, "PBEsol": -2.61}, {"member": "SiH3(NMe2)", "note": "2p3/2 of Si in C2H6NSi, bonded to N, and to 3 Ru of the surface; counted from free SiH3(NMe2)'s Si bonded to 3 H and N; its sort is unchecked against measurements", "r²SCAN": -2.12, "RPBE": -2.21, "PBEsol": -1.86}, {"member": "SiH2(NMe2)2", "note": "2p3/2 of Si in C4H13N2Si, bonded to 2 N and H, and to 2 Ru of the surface; counted from free SiH2(NMe2)2's Si bonded to 2 H and 2 N; its sort is unchecked against measurements", "r²SCAN": -1.21, "RPBE": -1.29, "PBEsol": -1.0}, {"member": "SiH(NMe2)3", "note": "2p3/2 of Si in C6H18N3Si, bonded to 3 N, and to Ru of the surface; counted from free SiH(NMe2)3's Si bonded to H and 3 N; its sort is unchecked against measurements", "r²SCAN": -0.42, "RPBE": -0.51, "PBEsol": -0.24}], "agreement": {"margin": 0.1, "all methods": {"on_each_member's_sign": {"agree": 4, "disagree": 0}, "on_each_pair's_order": {"agree": 6, "disagree": 0}}, "RPBE against r²SCAN": {"on_each_member's_sign": {"agree": 4, "disagree": 0}, "on_each_pair's_order": {"agree": 6, "disagree": 0}, "mean_difference": -0.0925, "mean_absolute_difference_as_percent_of_the_mean_size": 5.6, "mean_absolute_difference_in_changes_between_members_as_percent_of_their_mean_size": 1.1}, "PBEsol against r²SCAN": {"on_each_member's_sign": {"agree": 4, "disagree": 0}, "on_each_pair's_order": {"agree": 6, "disagree": 0}, "mean_difference": 0.23, "mean_absolute_difference_as_percent_of_the_mean_size": 13.9, "mean_absolute_difference_in_changes_between_members_as_percent_of_their_mean_size": 3.9}}}, {"quantity": "shift from the substrate's own line, of a surface atom that the species has changed, in eV", "methods_and_checks": ["Plane-wave PAW DFT in VASP 6.6.1, as the difference of total energies with and without a core hole, corrected on a surface for the hole's periodic images. Each functional takes the same structure, which r²SCAN+rVV10 in our DFT code relaxed, mostly from a learned potential's proposal. Each element's binding energies are tied to one measured line, so the functionals' agreement on their size shows little, and it's their changes between members that test them. The runs have a frozen core, and on our test molecules r²SCAN's 2p shifts of Al, Si, P and S were on average 6 to 7% larger than all-electron PySCF's, by up to 0.6 eV, and some metals' were off by as large a share or more. A small shift whose initial- and final-state parts nearly cancel can be off by a larger one. A member with unlike atoms of an element gives the sort that its note names. Unless the quantity names an element, that atom can be of another element from one member to the next, as the one that binds comes first. Outside metals each face has its own zero, its vacuum level, so a change of binding energy between faces includes that of their potentials, and spectra wouldn't show it as it stands. Members can differ in their site and coverage, and their own records have the known errors."], "members": [{"member": "SiH4", "note": "3d5/2 of surface Ru bonded to H and 9 Ru, and to Si of the species; its sort is unchecked against measurements", "r²SCAN": -0.36, "RPBE": -0.35, "PBEsol": -0.36}, {"member": "SiH3(NMe2)", "note": "3d5/2 of surface Ru bonded to H and 9 Ru, and to Si of the species; its sort is unchecked against measurements", "r²SCAN": -0.38, "RPBE": -0.37, "PBEsol": -0.38}, {"member": "SiH2(NMe2)2", "note": "3d5/2 of surface Ru bonded to 9 Ru, and to N of the species; its sort is unchecked against measurements", "r²SCAN": -0.15, "RPBE": -0.15, "PBEsol": -0.12}, {"member": "SiH(NMe2)3", "note": "3d5/2 of surface Ru bonded to 9 Ru, and to N of the species; its sort is unchecked against measurements", "r²SCAN": -0.15, "RPBE": -0.15, "PBEsol": -0.12}], "agreement": {"margin": 0.1, "all methods": {"on_each_member's_sign": {"agree": 4, "disagree": 0}, "on_each_pair's_order": {"agree": 4, "disagree": 0, "too_close_to_tell": 2}}, "RPBE against r²SCAN": {"on_each_member's_sign": {"agree": 4, "disagree": 0}, "on_each_pair's_order": {"agree": 4, "disagree": 0, "too_close_to_tell": 2}, "mean_difference": 0.005, "mean_absolute_difference_as_percent_of_the_mean_size": 1.9, "mean_absolute_difference_in_changes_between_members_as_percent_of_their_mean_size": 4.4}, "PBEsol against r²SCAN": {"on_each_member's_sign": {"agree": 4, "disagree": 0}, "on_each_pair's_order": {"agree": 4, "disagree": 0, "too_close_to_tell": 2}, "mean_difference": 0.015, "mean_absolute_difference_as_percent_of_the_mean_size": 5.8, "mean_absolute_difference_in_changes_between_members_as_percent_of_their_mean_size": 13.3}}}, {"quantity": "N 1s binding energy from the Fermi level, in eV", "methods_and_checks": ["Plane-wave PAW DFT in VASP 6.6.1, as the difference of total energies with and without a core hole, corrected on a surface for the hole's periodic images. Each functional takes the same structure, which r²SCAN+rVV10 in our DFT code relaxed, mostly from a learned potential's proposal. Each element's binding energies are tied to one measured line, so the functionals' agreement on their size shows little, and it's their changes between members that test them. The runs have a frozen core, and on our test molecules r²SCAN's 2p shifts of Al, Si, P and S were on average 6 to 7% larger than all-electron PySCF's, by up to 0.6 eV, and some metals' were off by as large a share or more. A small shift whose initial- and final-state parts nearly cancel can be off by a larger one. A member with unlike atoms of an element gives the sort that its note names. Unless the quantity names an element, that atom can be of another element from one member to the next, as the one that binds comes first. Outside metals each face has its own zero, its vacuum level, so a change of binding energy between faces includes that of their potentials, and spectra wouldn't show it as it stands. Members can differ in their site and coverage, and their own records have the known errors."], "members": [{"member": "SiH3(NMe2)", "note": "1s of N in C2H6NSi, bonded to 2 C and Si; its sort is unchecked against measurements", "r²SCAN": 398.38, "RPBE": 398.43, "PBEsol": 398.52}, {"member": "SiH2(NMe2)2", "note": "1s of N in C4H13N2Si, bonded to 2 C and Si, and to Ru of the surface; its sort is unchecked against measurements", "r²SCAN": 398.87, "RPBE": 398.91, "PBEsol": 399.02}, {"member": "SiH(NMe2)3", "note": "1s of N in C6H18N3Si, bonded to 2 C and Si, and to Ru of the surface; its sort is unchecked against measurements", "r²SCAN": 399.05, "RPBE": 399.07, "PBEsol": 399.18}], "agreement": {"margin": 0.1, "all methods": {"on_each_member's_sign": {"agree": 3, "disagree": 0}, "on_each_pair's_order": {"agree": 3, "disagree": 0}}, "RPBE against r²SCAN": {"on_each_member's_sign": {"agree": 3, "disagree": 0}, "on_each_pair's_order": {"agree": 3, "disagree": 0}, "mean_difference": 0.0367, "mean_absolute_difference_as_percent_of_the_mean_size": 0.0, "mean_absolute_difference_in_changes_between_members_as_percent_of_their_mean_size": 4.5}, "PBEsol against r²SCAN": {"on_each_member's_sign": {"agree": 3, "disagree": 0}, "on_each_pair's_order": {"agree": 3, "disagree": 0}, "mean_difference": 0.14, "mean_absolute_difference_as_percent_of_the_mean_size": 0.0, "mean_absolute_difference_in_changes_between_members_as_percent_of_their_mean_size": 3.0}}}, {"quantity": "C 1s binding energy from the Fermi level, in eV", "methods_and_checks": ["Plane-wave PAW DFT in VASP 6.6.1, as the difference of total energies with and without a core hole, corrected on a surface for the hole's periodic images. Each functional takes the same structure, which r²SCAN+rVV10 in our DFT code relaxed, mostly from a learned potential's proposal. Each element's binding energies are tied to one measured line, so the functionals' agreement on their size shows little, and it's their changes between members that test them. The runs have a frozen core, and on our test molecules r²SCAN's 2p shifts of Al, Si, P and S were on average 6 to 7% larger than all-electron PySCF's, by up to 0.6 eV, and some metals' were off by as large a share or more. A small shift whose initial- and final-state parts nearly cancel can be off by a larger one. A member with unlike atoms of an element gives the sort that its note names. Unless the quantity names an element, that atom can be of another element from one member to the next, as the one that binds comes first. Outside metals each face has its own zero, its vacuum level, so a change of binding energy between faces includes that of their potentials, and spectra wouldn't show it as it stands. Members can differ in their site and coverage, and their own records have the known errors."], "members": [{"member": "SiH3(NMe2)", "note": "1s of C in C2H6NSi, bonded to 3 H and N; its own record has a doubt; its sort is unchecked against measurements. With a hole in every cell the work function is under 2 eV, so the species probably draws too many electrons.", "r²SCAN": 285.79, "RPBE": 285.82, "PBEsol": 285.71}, {"member": "SiH2(NMe2)2", "note": "1s of C in C4H13N2Si, bonded to 3 H and N; its own record has a doubt; its sort is unchecked against measurements. With a hole in every cell the work function is under 2 eV, so the species probably draws too many electrons.", "r²SCAN": 285.71, "RPBE": 285.72, "PBEsol": 285.62}, {"member": "SiH(NMe2)3", "note": "1s of C in C6H18N3Si, bonded to 3 H and N; the mean of 1 at 285.53 and 5 at 285.42 in r²SCAN; its own record has a doubt; its sort is unchecked against measurements. With a hole in every cell the work function is under 2 eV, so the species probably draws too many electrons.", "r²SCAN": 285.44, "RPBE": 285.4, "PBEsol": 285.33}], "agreement": {"margin": 0.1, "all methods": {"on_each_member's_sign": {"agree": 3, "disagree": 0}, "on_each_pair's_order": {"agree": 2, "disagree": 0, "too_close_to_tell": 1}}, "RPBE against r²SCAN": {"on_each_member's_sign": {"agree": 3, "disagree": 0}, "on_each_pair's_order": {"agree": 2, "disagree": 0, "too_close_to_tell": 1}, "mean_difference": 0.0, "mean_absolute_difference_as_percent_of_the_mean_size": 0.0, "mean_absolute_difference_in_changes_between_members_as_percent_of_their_mean_size": 20.0}, "PBEsol against r²SCAN": {"on_each_member's_sign": {"agree": 3, "disagree": 0}, "on_each_pair's_order": {"agree": 2, "disagree": 0, "too_close_to_tell": 1}, "mean_difference": -0.0933, "mean_absolute_difference_as_percent_of_the_mean_size": 0.0, "mean_absolute_difference_in_changes_between_members_as_percent_of_their_mean_size": 8.6}}}]}